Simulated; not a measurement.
{"formula": "Ta5S8", "space_group": "C2/m", "property": "electric field gradients and quadrupole couplings", "method": {"name": "r²SCAN+rVV10", "program": "dft", "known_error": "In our tests on 74 crystals, none a known magnet or with a U, 83 quadrupole couplings lay typically 10% from the measured ones, but small ones can be far off, and in four salts with nearly degenerate d orbitals Fe's Mössbauer splittings were mostly 1.6 to 3 times too large."}, "notes": ["The gradients are for atoms at rest. Vzz is the tensor's principal value of largest size. A coupling is the size of eQVzz/h, for the isotope's tabulated quadrupole moment Q (Stone, IAEA, INDC(NDS)-0833, 2021). A site's number counts its element's sites in the structure's order.", "Spin–orbit coupling is left out, which can move the gradients at and beside Ta. In our tests it moved some heavy elements' by next to nothing, and Bi's in Bi₂Se₃ by over half.", "The gradients are those of the magnetic state, whose order, uneven filling of the orbitals or slight distortion can give a site a gradient or an asymmetry that the structure's symmetry forbids. Where it makes a site's atoms differ, the largest is given. An NQR line leaves out the hyperfine field of that order, which would split it."], "caution": "Some of these results are doubtful; see the notes after them.", "values": {"sites": {"Ta1": {"Vzz_1e21_V_per_m2": -12.8, "asymmetry": 0.2, "isotope": "181Ta", "quadrupole_coupling_size_MHz": 983, "highest_NQR_line_MHz": 210}, "Ta2": {"Vzz_1e21_V_per_m2": 10.1, "asymmetry": 0.78, "isotope": "181Ta", "quadrupole_coupling_size_MHz": 777, "highest_NQR_line_MHz": 156}, "Ta3": {"Vzz_1e21_V_per_m2": -9.79, "asymmetry": 0.1, "isotope": "181Ta", "quadrupole_coupling_size_MHz": 750, "highest_NQR_line_MHz": 161}, "S1": {"Vzz_1e21_V_per_m2": -1.82, "asymmetry": 0.59, "Vzz_axis": "along b", "isotope": "33S", "quadrupole_coupling_size_MHz": 3.05, "highest_NQR_line_MHz": 1.61}, "S2": {"Vzz_1e21_V_per_m2": -2.98, "asymmetry": 0.02, "Vzz_axis": "at 51° to its shortest bond (to Ta)", "isotope": "33S", "quadrupole_coupling_size_MHz": 5.0, "highest_NQR_line_MHz": 2.5}, "S3": {"Vzz_1e21_V_per_m2": -3.05, "asymmetry": 0.38, "Vzz_axis": "at 50° to its shortest bond (to Ta)", "isotope": "33S", "quadrupole_coupling_size_MHz": 5.12, "highest_NQR_line_MHz": 2.62}, "S4": {"Vzz_1e21_V_per_m2": -2.65, "asymmetry": 0.45, "Vzz_axis": "at 63° to its shortest bond (to Ta)", "isotope": "33S", "quadrupole_coupling_size_MHz": 4.45, "highest_NQR_line_MHz": 2.3}}}, "structure": {"cell": {"a": 25.487, "b": 3.261, "c": 5.747, "beta": 102.03}, "sites": [["Ta", "2a", 0, 0, 0], ["Ta", "4i", 0.1293, 0, 0.1302], ["Ta", "4i", 0.3717, 0, 0.3631], ["S", "4i", 0.0637, 0, 0.7393], ["S", "4i", 0.1914, 0, 0.8587], ["S", "4i", 0.3093, 0, 0.6411], ["S", "4i", 0.4371, 0, 0.7548]], "relaxed_in": "r²SCAN+rVV10", "starting_structure": "a calculated one from the Materials Project"}, "ground_state": {"method": "r²SCAN+rVV10", "program": "dft", "energy_above_hull_meV_per_atom": 35, "magnetic_order": "antiferromagnetic"}, "notes_on_the_results": {"notes": ["By Löwdin's projections, S2's p orbital along the axis of Vzz holds 1.54 electrons, and the two across it 1.42 each on average; S3's p orbital along the axis of Vzz holds 1.55 electrons, and the two across it 1.43 each on average; S4's p orbital along the axis of Vzz holds 1.54 electrons, and the two across it 1.48 each on average. These counts move charge from anions to cations, so they compare only between sites with like neighbours, and to about 0.03 electron. In our tests an imbalance of under 0.2 electron followed the gradient poorly.", "At Ta1, Ta2 and Ta3, a coarser mesh of k-points may change the gradient by up to a quarter, or by 0.04 × 10²¹ V/m² where it is small.", "The remaining notes are on the crystal's structure and ground state.", "The crystal lies 35 meV per atom above another structure of this formula, one built by analogy with a form of Nb₄VS₈, in space group P6_3/mmc.", "Only some starts reach its moments, and DFT often gives such a metal moments that the real one lacks, so this one's may not be real.", "Spin–orbit coupling takes the ground state's largest spin moment from 0.18 to 0.12 μB."]}, "run_times": {"this_property": ["r²SCAN+rVV10 single point with electric field gradients, 2 runs (26 atoms, spin-polarised): 84 s (140 k-points) and 2.0 min (252 k-points) on 16 vCPUs (AMD EPYC).", "r²SCAN+rVV10 single point (26 atoms, 280 k-points, spin-polarised): 3.9 min on 16 vCPUs (AMD EPYC).", "Together these used 2.0 vCPU-hours."]}}